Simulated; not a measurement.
{"film": "amorphous In–Zn oxide (In:Zn = 5:1)", "defect": "one added Cl", "series": "Added Cl atoms in amorphous In–Zn oxide (In:Zn = 5:1), from site to site", "method": "Plane-wave PAW DFT in our DFT code, at the one k-point (¼, ¼, ¼) and at the film's own fixed lattice. r²SCAN found the structures, with the middle of a smooth cutoff at 330 eV in the searches and then at 540 eV. HSE06, DD-PBE0 and HISS are single points at those structures, at 510 eV. DD-PBE0 has 1/ε∞ = 0.244 of exact exchange, by the film's calculated ε∞, and HISS is a double range-separated hybrid. An even number of electrons was relaxed without spin, and then tested for a lower magnetic state in r²SCAN, but not in the hybrids. \"HSE06, relaxed\" is no single point, but has each structure converged again in HSE06. At each charge DFT relaxed starting structures about the site. Where a first round of those gave a form of the wanted sort, with an even number of electrons, a learned potential proposed more. The lowest form of that sort was taken, which needn't be the lowest in the cell. Where hops were searched, it then settled, step by step, into any lower minimum that it reaches with its charge kept, either over less than 0.2 eV or, if that minimum is no hop away, by a way no higher than its lowest hop. The film wasn't annealed about it. Only the ion Cl⁻ was searched, between the film's atoms or in the place of an O that it pushes out. The first starts lay within about 3.5 Å of the chosen O, and were followed wherever they relaxed to. A formation energy has the Fermi level at the same method's conduction edge, counts Cl from ½Cl₂ at rest, and has Kumagai and Oba's correction for a charge's images. The edges are from a 2×2×2 mesh through Γ. Electrons that spread over more than a quarter of the atoms are the band's, and give no value. Atoms' charges and spins, lengths and harmonic wavenumbers are r²SCAN's, the last with all but the defect's own atoms held. A free energy adds the ideal gases, those atoms' modes and an O₂'s spin states, less the chosen O's three modes for each O of the film that those atoms include or replace, and no other change in the film's vibrations or edges. To see whether the glass itself had relaxed, each of r²SCAN's forms was undone and relaxed, which can miss a gain. A form one hop away wasn't, and may include one. It's the end of a hop that was recorded, and others may end lower. In, Ga and Zn count as bonded to O, F or N within 2.65, 2.35 and 2.5 Å, and to Cl within 0.35 more. Two anions are bonded within 2.1 Å, or 2.3 with Cl. A metal's count of O leaves out an added O₂. Its bond to O is broken or made if it passes that length by 0.15 Å on both sides. Coordinates are in Å from the middle of the defect's anions, or from the O that has most of a lone hole, as are a form's distances to the chosen site and to other forms. The film's change leaves out any atom that is added or taken out, with its bonds.", "film's_making": "The film is modelled by 7 cubic, periodic and stoichiometric cells of 174 atoms, with no surface and no hydrogen of their own. A learned potential cooled each from a melt, at 30 K/ps from 1,900 to 700 K, at no pressure. Most compositions were cooled more slowly, but those like this one then tend to crystallise. 1 more of this film's cells was dropped for beginning to crystallise. r²SCAN relaxed the cells to zero pressure, though a cube keeps a shear stress of about 1 GPa, and aged them: it put a vacancy (neutral, and +2) or a proton at each O, or a hydride beside each metal atom, relaxed, undid that and relaxed again, and kept any form that was over 0.04 eV lower with no O–O or metal–metal bond. A wider search can still find lower ones. A sputtered or ALD film isn't made so, and its structure may differ.", "known_errors": "At 30 sites of ten such defects in three compositions, r²SCAN's search was repeated with up to twice the starts and other random shakes. Of their 55 forms, 51 kept their energy within 0.05 eV. The other four differed by 0.3 to 0.5 eV (20 to 35% of r²SCAN's mean gap), two each way, so a search can miss a lower form. In cells four times as large, relaxed again in r²SCAN at the lower cutoff and with no new search, 55 formation energies moved by 0.13 eV, and 39 levels by 0.12 (root mean squares; both about 9% of that gap). Those of charged added O, of two holes and of two trapped electrons moved by up to 0.5. At the same structures, 16 r²SCAN levels differed in VASP by 0.04 eV, and 47 formation energies by 0.08 (root mean squares; 3 and 6% of that gap).", "lab_check": "No energy or level of this defect in an amorphous film was compared with a measurement, so those and their trends with composition are unchecked. In crystals, the enthalpies of making ZnCl₂, GaCl₃ and InCl₃ from their metals' oxides and Cl₂, with O₂ given off, were compared with measured ones, at 298 K and with r²SCAN's harmonic modes. HSE06's were 0.06 eV off for each Cl (a root mean square; 25% of these small enthalpies), within our bar of 0.2 eV, r²SCAN's 28%, DD-PBE0's 24% and HISS's 9%. HSE06's changes between metals were off by 12% of the measured changes, within our bar of 50%. None has dispersion, which would lower these open crystals, so errors may cancel there. HSE06's gap of amorphous InGaZnO₄ is 21% under measured ones, and DD-PBE0's and HISS's are 8 to 9% over.", "cell": {"atoms": "In60 Zn12 O102", "side_Å": 13.24, "film's_density_g/cm³": 6.63}, "site": "cell 3, site 164, an O that was chosen at random, apart from its cell's others, though its defect then led to a lower form of the cell", "cell's_gap_eV": {"r²SCAN": 0.94, "HSE06": 1.95, "DD-PBE0": 2.58, "HISS": 2.87, "HSE06, relaxed": 2.04}, "calculated_static_permittivity_in_the_correction": 15.4, "charges": [{"charge": "−1", "starting_structures": "63", "it_is": "a chloride ion", "its_anions": [{"atom": "Cl", "its_metals_(and_how_many_O_each_has)": "In at 2.48 Å (4 O), Zn at 2.78 Å (4 O), In at 2.83 Å (6 O)", "Bader_charge_e": -0.67}], "from_the_chosen_site_Å": 3.33, "film's_change": {"furthest_move": "O by 1.96 Å", "move_over_0.5_Å": "16 O, 6 In and 1 Zn", "bonds_broken": "15 In–O and 1 Zn–O", "bonds_made": "14 In–O and 1 Zn–O"}, "atoms_within_3.5_Å_xyz": "Cl 0.00 0.00 0.00; In 1.10 -2.15 -0.60; Zn 0.88 2.34 -1.22; In -2.20 0.65 -1.65; Zn 0.64 2.24 1.82; O -2.64 1.27 0.58; O 2.22 0.97 1.75; O -0.39 1.58 -2.52; O -0.42 -1.11 2.75; In -1.98 0.20 2.39; O -2.32 -1.48 -1.53; O 1.90 -1.17 -2.33; Zn 1.39 -0.42 2.95; O -0.02 3.33 0.33; O 2.73 2.00 -0.81; O 3.06 -1.68 0.03", "its_own_atoms'_wavenumbers_cm⁻¹": [246, 192, 154], "formation_energy_eV": {"r²SCAN": -1.1, "HSE06": -1.09, "DD-PBE0": -1.38, "HISS": -1.98, "HSE06, relaxed": -1.16}, "of_which_the_images'_correction_in_r²SCAN_eV": 0.04, "to_add_for_a_free_energy_eV": {"against": "1 bar of Cl₂"}}], "notes": ["Adding this defect and undoing it lowered the cell by 0.18 eV in r²SCAN, so the search began again from the lower cell, in which the chosen O may have moved, and all values are counted from that."], "note_on_the_runs": "A run of rough relaxations has up to four, with the time of all and the steps of the longest.", "run_times": ["rough r²SCAN relaxations of a search, in our DFT code, 38 runs (174 to 175 atoms): 72 to 2,343 s each on 4 vCPUs (AMD EPYC, Intel Xeon).", "relaxations with a learned potential, and not DFT, 2 runs (175 atoms): 7 to 9 s each on one shared H100.", "r²SCAN relaxation and single point, in our DFT code, 5 runs (174 to 175 atoms): 207 to 295 s each on 8 vCPUs (AMD EPYC).", "single points in HSE06, DD-PBE0, HISS, with the search for lower states, in our DFT code, 2 runs (174 to 175 atoms): 43 to 53 s each on one H100.", "HSE06 relaxation and single point, in our DFT code, 2 runs (174 to 175 atoms): 35 to 37 s each on one H100.", "r²SCAN force constants by finite differences, in our DFT code, 2 runs (174 to 175 atoms): 216 to 281 s each on 8 vCPUs (AMD EPYC).", "the molecule Cl₂ in each method, with its modes, in our DFT code (2 atoms): 284 s on 8 vCPUs (AMD EPYC 9755).", "rough r²SCAN relaxations of a search, in our DFT code (174 atoms): 53 s on 8 vCPUs (AMD EPYC).", "single points in r²SCAN, HSE06, DD-PBE0, HISS, with the search for lower states, in our DFT code (174 atoms): 138 s on one H100.", "single points in HSE06, with the search for lower states, in our DFT code (174 atoms): 42 s on one H100."]}